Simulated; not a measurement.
{"formula": "Ti2FeCo3", "space_group": "R-3m", "property": "plasma frequency and Fermi velocity", "method": {"name": "r²SCAN", "program": "The DFT code and BoltzTraP2 26.3.1", "known_error": "In our tests on 28 metals, its plasma frequencies missed the measured ones by 13% in the median and were mostly too high, most of all in the magnets Fe and FeSn, at 1.7 and 2.6 times the measured."}, "notes": ["BoltzTraP2 interpolated the bands from 781 irreducible k-points. The sums over the Fermi surface are at 300 K, without spin–orbit coupling. The plasma frequency is Drude's, unscreened. All electrons are taken to have one mean free path λ, which isn't calculated. Correlations that make electrons heavier are left out.", "These are the figures of the magnetic order that is given, and can change much with that order.", "The remaining notes are on the crystal's structure and ground state.", "r²SCAN puts the magnetic metals Cr, Fe and Co too low in energy beside many of their compounds, so one that has been made can seem unstable, most of all where that element is among its competing phases.", "r²SCAN can give a metal moments that are too large, or that the real one lacks, and can choose the wrong order."], "values": {"plasma_frequency_eV": 3.51, "rms_fermi_velocity_1e5_m_per_s": 2.46, "resistivity_times_mean_free_path_1e-16_ohm_m2": 12.2, "lowest_plasma_frequency_eV": 3.41, "highest_plasma_frequency_eV": 3.56, "resistivity_times_mean_free_path_along_best_axis_1e-16_ohm_m2": 12.0, "resistivity_times_mean_free_path_along_worst_axis_1e-16_ohm_m2": 12.8, "spin_polarisation_of_current_percent": 49}, "structure": {"cell": {"a": 4.783, "c": 11.543}, "sites": [["Ti", "6c", 0, 0, 0.3746], ["Fe", "3a", 0, 0, 0], ["Co", "9d", 0.5, 0, 0.5]], "relaxed_in": "r²SCAN", "starting_structure": "a guess, made by putting other elements into another crystal's structure, and relaxing or resizing it with learned potentials"}, "ground_state": {"method": "r²SCAN", "program": "dft", "energy_above_hull_meV_per_atom": 109, "magnetic_order": "ferrimagnetic"}, "notes_on_the_results": {"notes": ["The plasma frequency is 3.56 eV in the ab plane and 3.41 along c, with a root mean square of 3.51.", "The resistivity times λ is 12.0 × 10⁻¹⁶ Ω m² in the ab plane and 12.8 along c, with a harmonic mean of 12.2.", "The mean plasma frequency is 3.03 eV for the majority spin and 1.77 eV for the minority spin, which add in squares. In these sums the two spins have 0.25 and 0.74 states per eV and atom, with root-mean-square velocities of 4.24 and 1.43 × 10⁵ m/s. With one relaxation time, the current's spin polarisation is 49%, in favour of the majority spin."]}, "run_times": {"this_property": ["r²SCAN single point with band energies, 6 runs (6 atoms, 11×11×11 k-mesh, spin-polarised): from 14 s (bands at 111 k-points) to 19 s (bands at 320 k-points) on 16 vCPUs (AMD EPYC), summing to 94 s.", "BoltzTraP2, band interpolation and Boltzmann transport, 3 runs (6 atoms): from 9 s (11 bands, 111 irreducible k-points) to 13 s (12 bands, 781 irreducible k-points) on 4 vCPUs (AMD EPYC), summing to 31 s.", "Together these used 27 vCPU-minutes."]}}